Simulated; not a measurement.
{"formula": "CaBiO3", "space_group": "R-3", "property": "electric field gradients and quadrupole couplings", "method": {"name": "r²SCAN", "program": "dft", "known_error": "In our tests on 74 crystals, 83 quadrupole couplings of various elements lay typically 10% from the measured ones, and within 25% four times in five, though small ones can be far off."}, "notes": ["The gradients are for atoms at rest. Vzz is the tensor's principal value of largest size. A coupling is the size of eQVzz/h, for the isotope's tabulated quadrupole moment Q (Stone, IAEA, INDC(NDS)-0833, 2021, and for Bi arXiv:2503.19488). The gradients are calculated with harder PAW data than usual, which can change the gradients at elements other than Bi by about a tenth.", "Spin–orbit coupling is left out, which can move the gradients at and beside Bi. In our tests it moved some heavy elements' by next to nothing, and Bi's in Bi₂Se₃ by over half."], "caution": "Some of these results are doubtful; see the notes after them.", "values": {"sites": {"Ca": {"Vzz_1e21_V_per_m2": 1.38, "asymmetry": 0.0, "isotope": "43Ca", "quadrupole_coupling_size_MHz": 1.36, "highest_NQR_line_MHz": 0.291}, "Bi": {"Vzz_1e21_V_per_m2": 5.79, "asymmetry": 0.0, "Vzz_axis": "along c", "isotope": "209Bi", "quadrupole_coupling_size_MHz": 59.1, "highest_NQR_line_MHz": 9.85}, "O": {"Vzz_1e21_V_per_m2": 9.23, "asymmetry": 0.36, "isotope": "17O", "quadrupole_coupling_size_MHz": 5.72, "highest_NQR_line_MHz": 1.67}}}, "structure": {"cell": {"a": 5.895, "c": 15.024}, "sites": [["Ca", "6c", 0, 0, 0.1372], ["Bi", "6c", 0, 0, 0.3548], ["O", "18f", 0.0118, 0.2923, 0.2553]], "relaxed_in": "r²SCAN", "starting_structure": "a calculated one from the Open Quantum Materials Database"}, "ground_state": {"method": "r²SCAN", "program": "dft", "energy_above_hull_meV_per_atom": 74, "magnetic_order": "none"}, "notes_on_the_results": {"notes": ["By Löwdin's projections, Bi's p orbital along the axis of Vzz holds 0.55 electrons, and the two across it 0.55 each on average. These counts move charge from anions to cations, so they compare only between sites with like neighbours, and to about 0.03 electron. In our tests an imbalance of under 0.2 electron followed the gradient poorly.", "At Ca and O, a coarser mesh of k-points may change the gradient by up to a quarter, or by 0.04 × 10²¹ V/m² where it is small.", "The remaining notes are on the crystal's structure and ground state.", "The crystal lies 74 meV per atom above another structure of this formula, one from OQMD in space group R3.", "The ground state's bands, in r²SCAN, touch or overlap only slightly, and that functional can close a real gap."]}, "run_times": {"this_property": ["r²SCAN single point with electric field gradients, 2 runs (10 atoms, 800 eV cutoff): 19 s (11×11×11 k-mesh) and 36 s (14×14×14 k-mesh) on 16 vCPUs (AMD EPYC).", "r²SCAN single point (10 atoms, 9×9×9 k-mesh): 8 s on 16 vCPUs (AMD EPYC).", "Together these used 17 vCPU-minutes."]}}